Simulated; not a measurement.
{"formula": "TiSbSe4", "space_group": "C2/m", "property": "orbital make-up of the electronic states", "method": {"name": "r²SCAN+rVV10, with Löwdin's projections of the states", "program": "our DFT code", "known_error": "In our tests on 61 crystals, our DFT code and VASP agreed within 0.05 eV on a centre and 1 point on a share nine times in ten, but another choice of orbitals often changes a share by 10 to 60% of itself, and typically moves a centre by 0.1 eV, or by 0.3 for an early metal's d and 0.7 for a metal's p."}, "notes": ["Our DFT code projects the states on free atoms' orbitals, made orthogonal by Löwdin's method, and our own script averages over energy, so counts and shares are approximate.", "A shell's centre is the mean energy of the middle 80% of its filled states, over all its element's atoms, and its marks are the means around their 10% and 90% points. Its count includes its share of the bonds, so a formally empty shell has one too.", "Energies are from the Fermi level, and states are counted down to −17 eV. A shell may have gaps between its marks, so its centre is a mean and needn't be a level. Weight in a distant band can pull a mark far out, and the centre too.", "Densities of states are of both spins, and are converged to about 5%, except beside narrow peaks and in dips. Those at the Fermi level are averaged over about 0.1 eV, so beside a steep edge they take in its tail.", "The rest of the states lies in shells that aren't named, such as most elements' outer s, or in no orbital, as between the atoms. Most metals' empty p shells aren't projected on, so their neighbours' counts and shares take in part of that weight.", "These states are calculated without spin–orbit coupling, which would split Sb 5p and Se 4p."], "values": {"filled_shells": {"Ti 3d": {"electrons_per_atom": 2.6, "centre_eV": -2.47, "lower_mark_eV": null, "upper_mark_eV": -0.7}, "Sb 5s": {"electrons_per_atom": 1.7, "centre_eV": -9.39, "lower_mark_eV": -14.3, "upper_mark_eV": -2.9}, "Sb 5p": {"electrons_per_atom": 2.5, "centre_eV": null, "lower_mark_eV": null, "upper_mark_eV": -2.4}, "Se 4p": {"electrons_per_atom": 4.5, "centre_eV": -2.62, "lower_mark_eV": -5.1, "upper_mark_eV": -0.9}}, "states_at_the_fermi_level_per_eV_per_atom": 0.36, "mean_states_per_eV_per_atom_in_ranges_from_the_fermi_level": {"−1.5 to 0 eV": 0.6, "−0.3 to 0 eV": 0.34, "0 to 0.3 eV": 0.33, "0 to 1.5 eV": 0.46}, "shares_at_the_fermi_level_percent": {"Se 4p": 51, "Ti 3d": 31, "Sb 5s": 14, "Sb 5p": 2, "the rest": 2}, "states_at_the_fermi_level_per_eV_per_atom_of_its_element": {"Ti 3d": 0.68, "Sb 5s": 0.3, "Sb 5p": 0.046, "Se 4p": 0.28}}, "structure": {"cell": {"a": 13.836, "b": 3.693, "c": 6.602, "beta": 118.28}, "sites": [["Ti", "2a", 0, 0, 0], ["Sb", "2d", 0, 0.5, 0.5], ["Se", "4i", 0.1285, 0, 0.8182], ["Se", "4i", 0.3775, 0, 0.7231]], "relaxed_in": "r²SCAN+rVV10", "starting_structure": "a calculated one from the Alexandria database"}, "ground_state": {"method": "r²SCAN+rVV10", "program": "our DFT code", "energy_above_hull_meV_per_atom": 38, "magnetic_order": "none"}, "notes_on_the_results": {"notes": ["Part of Sb 5p lies far down, among the s bands, which pull its lower mark down to −13.1 eV, and can pull its centre too, which comes out at −5.39 eV, so neither is given as a value.", "Part of Ti 3d lies far down, among the s bands, which pull its lower mark down to −6.8 eV, so that isn't given as a value.", "Within 1.5 eV of the Fermi level the density of states, per eV and atom and averaged over about 0.1 eV, is highest (0.98) at −1.35 eV. Within 1.5 eV of the Fermi level it is lowest (0.13) at +0.55 eV."]}, "run_times": {"this_property": ["Our DFT code, r²SCAN+rVV10 single point with density of states (6 atoms, 600 k-points, 4,332-point k-mesh for the density of states): 54 s on 16 vCPUs (AMD EPYC)."]}}